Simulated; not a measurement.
{"formula": "SnTe", "space_group": "Pnma", "property": "refractive index and optical absorption", "method": {"name": "r²SCAN+rVV10 by independent particles, moved to HSE06's gap, without excitons, local fields, phonons or spin–orbit coupling", "program": "dft", "known_error": "In our tests on 54 crystals with direct gaps over 1.2 eV, it missed the refractive index measured below the gap by 3% on average, while Abbe numbers were about a quarter too high, and absorption near the edge was often only half the measured."}, "notes": ["Local fields would lower the index and the absorption most for light polarised perpendicular to its layers. In our tests on four layered semiconductors, that index less the one within the layers was 0.2 to 0.6 too high, so a large birefringence may be half the real one, and a small one many times too small or of the wrong sign. If p, d or f levels of Te form a band edge, spin–orbit coupling mixes them, which can brighten a weak or forbidden transition, though not one that parity forbids, and can shrink the spread between polarisations.", "Coordinates of k are in the reciprocal axes of the conventional cell."], "caution": "Some of these results are doubtful; see the notes after them.", "values": {"refractive_index_at_long_wavelengths": 4.42, "electronic_permittivity": 19.6, "refractive_index_at_589_nm": 5.71, "refractive_index_at_589_nm_by_polarisation": {"along a": 5.33, "along b": 6.05, "along c": 5.83}, "birefringence_at_long_wavelengths": 0.561, "birefringence_at_589_nm": 0.717, "abbe_number": null, "onset_of_direct_absorption_at_1_per_μm_eV": 1.15, "onset_above_band_gap_eV": 0.69, "onset_of_direct_absorption_at_10_per_μm_eV": 1.49, "direct_absorption_at_589_nm_per_μm": 49, "efficiency_of_an_ideal_solar_cell_0.5_μm_thick_by_direct_absorption_percent": 8.0}, "measured": ["Measured on SnTe (Fm-3m): electronic permittivity 45.", "Measured on SnTe (cubic, Fm-3m): electronic permittivity 46.3 (298 K).", "Measured on SnTe (rock salt, Fm-3m): refractive index 6.5 (300 K).", "Measured on SnTe (Fm-3m): refractive index 6.5.", "Measured on SnTe (Fm-3m): refractive index 6.5 (at 1000 nm, 298 K)."], "structure": {"cell": {"a": 12.255, "b": 4.429, "c": 4.748}, "sites": [["Sn", "4c", 0.12, 0.25, 0.0922], ["Te", "4c", 0.358, 0.25, 0.0112]], "relaxed_in": "r²SCAN+rVV10", "starting_structure": "a calculated one from the Open Quantum Materials Database"}, "ground_state": {"method": "r²SCAN+rVV10", "program": "dft", "energy_above_hull_meV_per_atom": 13, "magnetic_order": "none"}, "notes_on_the_results": {"notes": ["Every transition is moved up by 0.18 eV, which makes the least direct gap 0.94 eV, as in HSE06. The band gap in HSE06 is 0.47 eV, and without phonons nothing is absorbed between the two.", "The transition across r²SCAN+rVV10's least direct gap, at a point near k = (0.1, 0, 0.4), is weak: its Kane energy 2|p|²/m is 0.02 eV, as a mean over polarisations (0.05 along a, 0.00 along b and 0.00 along c). The first transition at that point whose mean Kane energy is 1 eV or more lies 0.43 eV higher.", "Some polarisation reaches 1 per μm at 1.09 eV, and at 1.27 eV all of them do, a spread of 0.17 eV. By axis, it is first reached at 1.09 eV along a, 1.27 eV along b and 1.25 eV along c.", "Up to 8 eV, the mean ε₂, smoothed, has a peak of 34 at 2.5 eV.", "Light of 589 nm lies above the direct gap, so the index there is the real part of a complex one, which we haven't tested and which can change fast with the wavelength. The mean index doesn't rise from 656 nm to 486, where it is 5.72 and 4.73, so it has no Abbe number.", "Sunlight (AM1.5G) offers 66.8 mA/cm² above the band gap of 0.47 eV, of which a film 500 nm thick on a mirror, with no reflection at its front, absorbs 43.1. With only the radiative loss of a perfect absorber with that gap, a film's efficiency would be 8.0%. That counts only direct absorption. With so indirect a gap a real film also absorbs with a phonon's help, as silicon does, and could be far more efficient.", "Spin–orbit coupling, which is left out, narrows the least direct gap by 0.13 eV, and may move the onsets by as much.", "The onsets share the error of HSE06's gap. In our tests on 27 semiconductors to which it gave under 1 eV, HSE06 missed the measured gap by 0.2 eV on average.", "The remaining notes are on the crystal's structure and ground state.", "The crystal lies 13 meV per atom above another structure of this formula, a measured one (COD 4031692) in space group Fm-3m.", "In r²SCAN+rVV10, a gap as narrow as this crystal's is often half the real one, or less."]}, "run_times": {"this_property": ["HSE06 single point with band energies, 3 runs (8 atoms, 72 k-points): from 2.0 min (bands at 9 k-points) to 5.3 min (bands at 10 k-points) on 16 vCPUs, summing to 12 min.", "r²SCAN+rVV10 single point with independent-particle optics, 2 runs (8 atoms, 120 k-points): 21 s (1 k-point for the optics, 14 empty bands) and 3.3 min (45 empty bands) on 4 vCPUs (AMD EPYC).", "Together these used 3.4 vCPU-hours."]}}